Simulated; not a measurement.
{"material": "amorphous SiO₂/largely crystalline HfO₂ with an oxide layer of 50% In and 50% Sc", "family": "dipole layers between amorphous silica and largely crystalline hafnia", "design": {"dopant": "In", "codopant": "Sc", "share": 50}, "added_cations_1e14_per_cm2": {"In": 3.63, "Sc": 3.63}, "method": "Learned potentials made this structure. NEP89 quenched the two films, and PET-MAD relaxed them, and then, with every mass set to 25 u, melted the middle of the stack at 5000 K, held it at 3200 K for 4.5 ps, cooled it to 1400 K in 9 ps and then to 100 K, and relaxed it. r²SCAN at 500 eV (PAW, Γ point, dipole correction) then relaxed it for up to 12 steps, towards 0.12 eV/Å. Atoms tagged 0 stayed where the potentials put them, and those tagged 2 moved as one body. The undoped stacks' and crystalline oxides' values were calculated beforehand in the DFT code, with the same PAW files. A threshold shift is the vacuum step of a blank, which is the same stack with a layer of HfO₂, less this stack's.", "check_against_measurements": "This method missed its check: for six elements, differences between mean shifts were 0.32 V off, where 0.25 was allowed and predicting no change gives 0.44. That supports a large change's direction, and not its size. The other quantities are unchecked. No measured shift was compared for In. Measured with Sc alone, in other stacks: −0.05 V for a whole film of its oxide, with fixed charge taken out (Adachi et al., ECS Transactions 11(4), 157, 2007).", "limits": "There is no silicon channel, gate metal or fixed charge, and the layer was put at the interface by hand. The potentials have no explicit long-range electrostatics. PET-MAD's energies favour large dipoles more than r²SCAN's do, so it probably exaggerates differences between layers. The slab's free faces can set its gap. The melt's height is fixed by an assumed volume for each oxide, which the added thickness mostly repeats.", "note": "This is one small glass. Its step scatters from glass to glass by 0.6 to 1.2 V, depending on the layer, so only the mean of many is a prediction. A state's shares are as the DFT code divides it among the atoms, and another division would give other shares.", "zero_of_the_shifts": "The blank only adds HfO₂ to HfO₂, which should shift nothing, yet its vacuum step lies 0.26 ± 0.05 V from that of the stack with no layer, for an unknown cause. So the zero of these shifts is unsure by about that much, and those from the blank were mostly more negative than the measured ones. This layer's mean shift is negative from the blank and positive from the stack with no layer, so the calculation doesn't show which way it moves a threshold.", "threshold_shift_of_all_cells_V": {"mean": -0.08, "standard_error": 0.066, "cells": 127, "mean_from_the_stack_with_no_layer": 0.192}, "r2SCAN": {"vacuum_step_hafnia_less_silica_eV": -1.224, "slab_gap_eV": 3.661, "highest_filled_state_shares": {"Si": 0.0, "O": 0.95, "Hf": 0.04, "In": 0.0, "Sc": 0.0}, "lowest_empty_state_shares": {"Si": 0.05, "O": 0.54, "Hf": 0.03, "In": 0.37, "Sc": 0.01}, "threshold_shift_V": -0.641, "largest_force_left_eV_per_angstrom": 0.046, "dopants": {"In": {"effective_coordination_number": 4.62, "oxygen_bond_angstrom": 2.118, "share_of_its_oxygens_on_Si": 0.69, "share_of_its_oxygens_on_Hf": 0.31}, "Sc": {"effective_coordination_number": 4.99, "oxygen_bond_angstrom": 2.074, "share_of_its_oxygens_on_Si": 0.47, "share_of_its_oxygens_on_Hf": 0.58}}, "Si_O_Si_bridges": 37, "oxygens_on_one_Si": 22, "O_O_bonds": 0}, "structure_from_the_learned_potentials": {"cell_angstrom": [10.5, 10.5, 29.0], "elements": "Si O O O O Si O Si O O O O O O O O Si O O O O Si Si O Si Si Si Si O O O O O O O O O Si O O O Si Si O O O Si O Si Si Si Si O O Si O O O O O O O Si Si O O Si Si O Si O O O O O O O Hf O O O O O O Hf Hf Hf Hf Hf Hf Hf O O Hf Hf Hf Hf Hf Hf Hf Hf Hf Hf O O O O O Hf O O O Hf O O Hf O O O O O O O O O O O O O Hf O O Hf O O O O O Hf O O O O O O O O In O O O In O O O In In Sc Sc Sc O Sc O O", "tags": "00000110011001011111111110001000100000011011111001110100100101001111111022111212111212111222212111111221221221112122111222122212221122221112211211111111111111111111", "positions_angstrom": [[9.438, 1.567, 7.404], [3.667, 6.087, 7.564], [10.252, 8.343, 5.784], [7.912, 2.169, 7.557], [0.241, 3.894, 8.686], [0.826, 9.403, 10.836], [6.918, 3.824, 14.378], [0.986, 3.529, 7.312], [6.335, 0.138, 7.319], [9.316, 10.094, 15.552], [6.523, 3.237, 11.471], [3.45, 8.221, 9.087], [4.907, 9.695, 5.427], [0.847, 5.126, 10.877], [9.073, 8.654, 8.283], [4.283, 4.389, 13.871], [2.041, 8.392, 13.397], [8.429, 1.715, 10.537], [2.316, 6.779, 13.446], [5.294, 2.015, 13.594], [1.942, 8.938, 11.88], [6.213, 7.136, 10.951], [1.045, 2.57, 14.338], [5.488, 8.148, 11.941], [10.086, 4.926, 9.819], [6.342, 1.71, 7.674], [2.511, 9.424, 8.497], [1.383, 8.343, 5.987], [9.138, 0.399, 19.282], [2.467, 2.821, 7.434], [5.47, 8.047, 7.367], [5.261, 2.635, 6.858], [8.902, 4.406, 10.769], [9.355, 0.16, 6.624], [1.267, 4.969, 6.638], [10.402, 2.577, 6.548], [9.43, 6.233, 9.024], [3.481, 10.419, 5.839], [10.253, 1.352, 8.798], [1.692, 10.124, 9.668], [5.383, 6.61, 9.614], [2.72, 5.62, 6.317], [5.352, 3.315, 14.56], [9.353, 7.3, 16.238], [6.025, 1.878, 9.259], [7.496, 7.985, 14.419], [1.481, 3.782, 11.565], [7.583, 8.795, 6.039], [6.082, 9.27, 6.504], [6.828, 1.858, 10.66], [6.424, 0.88, 13.184], [9.081, 7.694, 9.574], [2.229, 6.995, 5.554], [0.56, 2.525, 11.052], [9.071, 9.065, 6.695], [2.196, 9.582, 5.268], [3.013, 3.659, 11.091], [1.453, 8.596, 7.593], [3.56, 4.339, 5.651], [7.693, 7.643, 10.434], [3.37, 10.364, 7.479], [10.339, 8.177, 10.49], [4.518, 7.212, 8.376], [3.714, 2.834, 6.338], [0.605, 1.239, 13.625], [3.375, 9.023, 14.144], [0.282, 4.055, 16.532], [8.203, 6.727, 15.174], [0.608, 8.818, 14.036], [10.013, 1.491, 10.401], [6.269, 5.753, 11.87], [3.457, 1.497, 5.408], [0.292, 9.795, 21.705], [3.796, 2.021, 21.913], [4.561, 6.624, 15.487], [1.696, 10.334, 16.454], [1.894, 0.518, 19.118], [7.295, 0.549, 23.294], [5.522, 3.668, 20.015], [7.291, 9.795, 21.707], [3.636, 2.918, 18.236], [9.331, 5.751, 19.524], [1.983, 3.294, 20.193], [5.543, 6.956, 23.725], [7.445, 4.587, 19.614], [3.794, 0.547, 23.292], [2.942, 5.71, 14.939], [7.387, 9.951, 19.591], [3.452, 9.314, 16.187], [2.043, 8.386, 22.189], [9.044, 3.139, 22.209], [9.042, 4.513, 23.678], [2.044, 1.699, 23.729], [8.81, 7.261, 18.318], [5.543, 8.386, 22.189], [0.294, 9.856, 19.595], [2.262, 1.606, 17.373], [5.539, 2.168, 17.859], [5.593, 7.042, 17.318], [3.592, 4.436, 19.539], [3.976, 9.894, 19.53], [7.292, 5.806, 23.304], [3.792, 5.806, 23.303], [5.551, 8.761, 20.105], [9.042, 6.955, 23.724], [5.542, 9.76, 23.656], [1.408, 3.752, 13.227], [2.041, 4.513, 23.678], [5.544, 3.138, 22.21], [7.104, 6.168, 16.263], [2.162, 7.677, 16.293], [0.786, 3.11, 17.797], [0.293, 5.805, 23.302], [1.438, 5.064, 16.08], [3.791, 4.546, 21.724], [0.294, 0.549, 23.292], [5.74, 0.706, 19.333], [7.046, 1.382, 16.624], [4.052, 0.522, 17.364], [0.292, 4.547, 21.723], [5.543, 4.514, 23.678], [7.294, 4.548, 21.723], [2.165, 8.595, 20.048], [0.293, 2.024, 21.914], [9.046, 9.758, 23.657], [2.042, 6.955, 23.723], [6.936, 6.388, 18.835], [3.793, 7.269, 21.908], [0.292, 7.269, 21.906], [9.043, 8.385, 22.19], [7.427, 8.813, 17.881], [7.994, 1.154, 13.491], [2.045, 3.138, 22.209], [9.044, 1.698, 23.731], [7.293, 7.269, 21.906], [7.295, 2.023, 21.915], [0.223, 8.354, 18.184], [9.006, 3.296, 20.106], [0.254, 4.235, 19.592], [5.546, 1.698, 23.732], [2.044, 9.76, 23.658], [4.15, 5.922, 18.262], [8.935, 8.468, 20.063], [3.788, 9.794, 21.704], [7.009, 3.571, 17.969], [5.479, 8.809, 16.131], [2.175, 2.424, 15.476], [7.286, 9.925, 15.908], [8.807, 5.668, 14.116], [9.388, 4.617, 17.109], [1.744, 5.601, 19.241], [4.758, 4.258, 11.766], [5.033, 3.142, 16.09], [6.025, 10.121, 14.085], [10.268, 0.087, 11.282], [7.971, 3.34, 16.128], [7.951, 4.624, 12.557], [0.294, 8.799, 16.07], [9.666, 0.004, 13.648], [5.489, 8.21, 13.934], [10.236, 3.135, 15.255], [2.227, 7.291, 18.385], [6.246, 0.653, 11.575], [3.889, 8.496, 18.073]]}, "structure_after_r2SCAN": {"cell_angstrom": [10.5, 10.5, 29.0], "elements": "Si O O O O Si O Si O O O O O O O O Si O O O O Si Si O Si Si Si Si O O O O O O O O O Si O O O Si Si O O O Si O Si Si Si Si O O Si O O O O O O O Si Si O O Si Si O Si O O O O O O O Hf O O O O O O Hf Hf Hf Hf Hf Hf Hf O O Hf Hf Hf Hf Hf Hf Hf Hf Hf Hf O O O O O Hf O O O Hf O O Hf O O O O O O O O O O O O O Hf O O Hf O O O O O Hf O O O O O O O O In O O O In O O O In In Sc Sc Sc O Sc O O", "tags": "00000110011001011111111110001000100000011011111001110100100101001111111022111212111212111222212111111221221221112122111222122212221122221112211211111111111111111111", "positions_angstrom": [[9.438, 1.567, 7.404], [3.667, 6.087, 7.564], [10.252, 8.343, 5.784], [7.912, 2.169, 7.557], [0.241, 3.894, 8.686], [0.814, 9.428, 10.794], [6.898, 3.909, 14.33], [0.986, 3.529, 7.312], [6.335, 0.138, 7.319], [9.325, 10.11, 15.451], [6.487, 3.31, 11.409], [3.45, 8.221, 9.087], [4.907, 9.695, 5.427], [0.851, 5.142, 10.854], [9.073, 8.654, 8.283], [4.266, 4.454, 13.813], [2.067, 8.42, 13.293], [8.432, 1.769, 10.534], [2.384, 6.818, 13.352], [5.299, 2.064, 13.574], [1.977, 8.961, 11.78], [6.212, 7.178, 10.919], [1.159, 2.525, 14.223], [5.463, 8.227, 11.846], [10.088, 4.93, 9.807], [6.342, 1.71, 7.674], [2.511, 9.424, 8.497], [1.383, 8.343, 5.987], [9.101, 0.322, 19.145], [2.467, 2.821, 7.434], [5.47, 8.047, 7.367], [5.261, 2.635, 6.858], [8.902, 4.397, 10.739], [9.355, 0.16, 6.624], [1.267, 4.969, 6.638], [10.402, 2.577, 6.548], [9.43, 6.233, 9.024], [3.481, 10.419, 5.839], [10.253, 1.352, 8.798], [1.666, 10.156, 9.623], [5.392, 6.602, 9.597], [2.72, 5.62, 6.317], [5.333, 3.393, 14.507], [9.438, 7.313, 16.051], [6.018, 1.89, 9.246], [7.48, 8.019, 14.332], [1.522, 3.789, 11.486], [7.583, 8.795, 6.039], [6.082, 9.27, 6.504], [6.829, 1.923, 10.638], [6.444, 0.956, 13.162], [9.086, 7.695, 9.568], [2.229, 6.995, 5.554], [0.585, 2.53, 11.012], [9.071, 9.065, 6.695], [2.196, 9.582, 5.268], [3.04, 3.695, 10.955], [1.453, 8.596, 7.593], [3.56, 4.339, 5.651], [7.697, 7.672, 10.417], [3.37, 10.364, 7.479], [10.335, 8.189, 10.483], [4.518, 7.212, 8.376], [3.714, 2.834, 6.338], [0.735, 1.177, 13.524], [3.38, 9.083, 14.044], [0.233, 4.048, 16.333], [8.228, 6.771, 15.062], [0.622, 8.835, 13.914], [10.009, 1.519, 10.388], [6.256, 5.832, 11.881], [3.457, 1.497, 5.408], [0.239, 9.693, 21.551], [3.743, 1.919, 21.76], [4.661, 6.595, 15.454], [1.662, 10.336, 16.373], [1.867, 0.439, 19.019], [7.242, 0.447, 23.14], [5.475, 3.561, 19.822], [7.238, 9.693, 21.553], [3.579, 2.946, 18.092], [9.302, 5.65, 19.223], [1.945, 3.208, 20.033], [5.49, 6.854, 23.571], [7.413, 4.536, 19.469], [3.741, 0.445, 23.139], [2.939, 5.844, 14.942], [7.366, 9.881, 19.459], [3.45, 9.395, 16.08], [1.99, 8.284, 22.036], [8.991, 3.037, 22.056], [8.989, 4.411, 23.525], [1.992, 1.597, 23.575], [8.708, 7.157, 18.055], [5.491, 8.284, 22.036], [0.249, 9.754, 19.45], [2.21, 1.613, 17.302], [5.498, 2.191, 17.802], [5.546, 7.126, 17.295], [3.529, 4.425, 19.413], [3.943, 9.874, 19.418], [7.24, 5.704, 23.15], [3.74, 5.704, 23.15], [5.489, 8.665, 19.937], [8.99, 6.853, 23.571], [5.489, 9.658, 23.503], [1.511, 3.718, 13.136], [1.988, 4.411, 23.524], [5.492, 3.036, 22.056], [7.238, 6.376, 16.332], [2.211, 7.644, 16.107], [0.685, 3.106, 17.631], [0.24, 5.703, 23.149], [1.43, 5.059, 16.003], [3.738, 4.444, 21.571], [0.241, 0.447, 23.139], [5.689, 0.634, 19.222], [7.002, 1.32, 16.558], [4.02, 0.573, 17.24], [0.239, 4.445, 21.569], [5.49, 4.412, 23.524], [7.241, 4.446, 21.57], [2.097, 8.5, 19.916], [0.241, 1.922, 21.76], [8.993, 9.656, 23.504], [1.989, 6.853, 23.569], [6.862, 6.345, 18.777], [3.741, 7.167, 21.754], [0.239, 7.167, 21.752], [8.991, 8.283, 22.036], [7.356, 8.773, 17.741], [8.01, 1.263, 13.496], [1.992, 3.036, 22.056], [8.991, 1.596, 23.578], [7.24, 7.167, 21.753], [7.242, 1.922, 21.761], [0.205, 8.286, 18.022], [8.976, 3.238, 19.97], [0.223, 4.168, 19.462], [5.493, 1.596, 23.578], [1.992, 9.658, 23.504], [4.078, 5.959, 18.181], [8.883, 8.372, 19.894], [3.736, 9.692, 21.551], [7.051, 3.512, 17.841], [5.434, 8.852, 16.02], [2.251, 2.384, 15.394], [7.288, 9.899, 15.803], [8.802, 5.738, 13.98], [9.291, 4.601, 16.748], [1.708, 5.556, 19.157], [4.732, 4.363, 11.716], [5.056, 3.187, 16.041], [6.047, 10.156, 13.995], [10.246, 0.101, 11.251], [7.966, 3.143, 15.978], [7.928, 4.637, 12.502], [0.31, 8.812, 15.944], [9.698, 0.055, 13.567], [5.483, 8.254, 13.836], [10.312, 3.073, 15.062], [2.179, 7.242, 18.255], [6.281, 0.716, 11.56], [3.814, 8.521, 17.934]]}, "run_times": ["melt and quench of 2 cells with the learned potential PET-MAD, 64 runs (164 atoms): 2,557 to 7,213 s each on 4 vCPUs (AMD EPYC, Intel Xeon).", "r²SCAN relaxation, 128 runs (164 atoms): 101 to 719 s each on 16 vCPUs (AMD EPYC, Intel Xeon).", "HSE06 single point, 4 runs (164 atoms): 594 to 761 s each on 16 vCPUs (AMD EPYC, Intel Xeon)."]}